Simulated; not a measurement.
{"formula": "C10H12I8N2Te", "space_group": "C2/c", "property": "effective masses", "method": {"name": "r²SCAN+rVV10 without spin–orbit coupling or phonons, as the bare bands' conductivity masses, averaged over each edge's carriers at 300 K", "program": "The DFT code and BoltzTraP2 26.3.1", "known_error": "In our tests against HSE06 with spin–orbit coupling, r²SCAN's mean masses were 8% off for the electrons of 12 semiconductors and 13% off for the holes of nine, which were mostly too light."}, "notes": ["A carrier's mass is the harmonic mean over directions.", "The distance to the next band is the least at one k-point, among the states within 0.1 eV of the edge.", "Spin–orbit coupling on its heavy atoms can change the masses markedly.", "Coordinates of k are in the reciprocal axes of the conventional cell.", "The remaining notes are on the crystal's structure and ground state.", "The gap in r²SCAN+rVV10 is typically 20 to 30% too narrow, by our tests.", "With spin–orbit coupling a gap in r²SCAN+rVV10 is usually too narrow, so it needn't be nearer the real one than the gap without."], "caution": "Some of these results are doubtful; see the notes after them.", "structure": {"cell": {"a": 18.178, "b": 10.012, "c": 14.674, "beta": 107.21}, "sites": [["C", "8f", 0.0534, 0.1934, 0.1163], ["C", "8f", 0.0929, 0.0751, 0.1422], ["C", "8f", 0.1691, 0.3065, 0.124], ["C", "8f", 0.1724, 0.0738, 0.1601], ["C", "8f", 0.2109, 0.1905, 0.1505], ["H", "8f", -0.0083, 0.2037, 0.1014], ["H", "8f", 0.0632, 0.3924, 0.0905], ["H", "8f", 0.0613, -0.0143, 0.1483], ["H", "8f", 0.1939, 0.4019, 0.1144], ["H", "8f", 0.2041, -0.0186, 0.1806], ["H", "8f", 0.2274, 0.3077, 0.8372], ["N", "8f", 0.0925, 0.3044, 0.1085], ["Te", "4e", 0, 0.6688, 0.25], ["I", "8f", 0.0917, 0.3288, 0.615], ["I", "8f", 0.1, 0.4664, 0.3583], ["I", "8f", 0.1037, 0.1193, 0.8735], ["I", "8f", 0.2041, 0.1416, 0.4522]], "relaxed_in": "r²SCAN+rVV10", "starting_structure": "a measured one from the Crystallography Open Database"}, "values": {"electron_mass_mₑ": 0.96, "electron_masses_by_direction_mₑ": {"along [101]": 0.49, "along b": 0.94, "at 12° from [10−1]": 26}, "electron_density_of_states_mass_mₑ": 3.5, "effective_density_of_conduction_states_at_300_K_per_cm3": 1.6e+20, "conduction_bottom_at": "near k = (0, 0.33, 0)", "distance_to_the_next_conduction_band_eV": 0.0, "hole_mass_mₑ": 1.2, "hole_masses_by_direction_mₑ": {"along b": 0.69, "along [101]": 0.91, "at 13° from [10−1]": 21}, "hole_density_of_states_mass_mₑ": 3.0, "effective_density_of_valence_states_at_300_K_per_cm3": 1.3e+20, "valence_top_at": "near k = (0, 0.33, 0)", "distance_to_the_next_valence_band_eV": 0.0}, "ground_state": {"method": "r²SCAN+rVV10", "program": "dft", "energy_above_hull_meV_per_atom": 137, "magnetic_order": "none"}, "notes_on_the_results": {"notes": ["A check of the slopes at some points suggests that the interpolation makes the holes about 8% too heavy.", "The remaining notes are on the crystal's structure and ground state.", "The ground state's band edges weren't searched for again with spin–orbit coupling, so its gap with that may be too wide."]}, "run_times": {"this_property": ["r²SCAN+rVV10 single point with band energies, 7 runs (66 atoms, 15 k-points): from 13 s (bands at 2 k-points) to 8.9 min (bands at 320 k-points) on 16 vCPUs, summing to 20 min.", "BoltzTraP2, band interpolation and Boltzmann transport (66 atoms, 10 bands, 643 irreducible k-points): 11 s on 4 vCPUs (AMD EPYC).", "Together these used 5.3 vCPU-hours."]}}